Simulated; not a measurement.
{"formula": "C20H16N14Ni", "space_group": "P-1", "property": "relaxed structure and formation energy", "method": {"name": "r²SCAN+rVV10", "program": "dft", "known_error": "On molecular and organic crystals with hydrogen in our tests, none with a Hubbard U, it put 14 formation energies 0.1 eV per atom below their measured enthalpies, and made volumes 5% too small, on average. Its competing phases and elements may have used any of our builds. Put on one zero, their energies agreed within 0.13 meV per atom in nine of ten, but about one magnetic run in fifty ended in another state."}, "notes": ["The hull is built from a list of measured and predicted phases of these elements, in the same method. Most of those were relaxed by a learned potential and then loosely by DFT, which in a few left the potential's cell as it was.", "In our tests the cohesive energies of 22 transition metals missed by 0.4 eV per atom on average, and a compound carries its elements' errors in proportion.", "The formation energy leaves out zero-point energy, which matters with so much hydrogen.", "The cohesive energy is relative to free atoms, and not to free molecules.", "An organic compound can lie far above the hull and still keep, since its bonds change only over high barriers.", "The groups are judged by their atoms' distances, and leave out bonds to metals.", "A label such as C1 counts that element's sites, in the structure's order.", "Our list of phases has no other structure of this formula, so none was compared.", "Without a U, the gap in r²SCAN+rVV10 of a compound with moments on an open d shell can be several times too narrow.", "r²SCAN+rVV10 can choose the wrong magnetic order, or give one to a crystal that really has none."], "caution": "Some of these results are doubtful; see the notes after them.", "values": {"formation_energy_eV_per_atom": 0.149, "energy_above_hull_meV_per_atom": 324, "cohesive_energy_eV_per_atom": 5.02, "band_gap_eV": 2.12, "gap_is_direct": true, "least_direct_gap_eV": 2.12, "density_g_per_cm3": 1.63, "volume_Å3_per_atom": 10.24, "magnetic_order": "ferromagnetic", "kind_of_order_is_decided_in_this_method": false, "net_moment_μB_per_formula_unit": 2.0, "covalent_groups_of_non_metals_per_formula_unit": {"C2N3": 2, "C4H4N2": 4}, "dimensions_of_bonding": 0, "is_polar": false, "nearest_neighbours_Å": {"C–H": 1.08, "C–N": 1.17, "N–N": 1.33, "Ni–N": 2.02}, "neighbours": {"Ni": "6 N (2 at 2.02, 2 at 2.09 and 2 at 2.12 Å) [NiN₆ octahedron]", "C1 and C3": "2 N at 1.17 to 1.30 Å (173° apart)", "C2, C4, C6 and C9": "1 H at 1.08 Å, 1 N at 1.33 Å and 1 C at 1.39 to 1.40 Å (N–C–C 122 to 123°)", "C5, C7, C8 and C10": "1 H at 1.08 Å and 2 C at 1.38 to 1.40 Å (C–C–C 117 to 118°)", "N1": "1 C at 1.17 Å and 1 Ni at 2.02 Å (C–N–Ni 173°)", "N2 and N7": "1 N at 1.33 Å and 1 C at 1.33 Å (N–N–C 119°)", "N3 and N6": "1 N at 1.33 Å, 1 C at 1.33 Å (N–N–C 121°) and 1 Ni at 2.09 to 2.12 Å", "N4": "2 C at 1.29 and 1.30 Å (125° apart)", "N5": "1 C at 1.17 Å", "H1, H2, H3, H4, H5, H6, H7 and H8": "1 C at 1.08 Å"}, "lowest_mixture_of_other_formulas": [{"formula": "C3H6N6", "space_group": "P2_1/c", "share_of_atoms": 0.637, "formation_energy_eV_per_atom": -0.23}, {"formula": "C", "share_of_atoms": 0.265}, {"formula": "NH3", "space_group": "P2_13", "share_of_atoms": 0.078, "formation_energy_eV_per_atom": -0.365, "structure_is_from": "the Materials Project"}, {"formula": "Ni", "share_of_atoms": 0.02}], "energy_above_that_mixture_meV_per_atom": 324}, "structure": {"cell": {"a": 7.957, "b": 8.174, "c": 8.885, "alpha": 81.51, "beta": 66.03, "gamma": 85.27}, "sites": [["Ni", "1a", 0, 0, 0], ["C", "2i", 0.0878, 0.8368, 0.3094], ["C", "2i", 0.1514, 0.4285, 0.1317], ["C", "2i", 0.1872, 0.6339, 0.4641], ["C", "2i", 0.2293, 0.3022, 0.8523], ["C", "2i", 0.2819, 0.5088, 0.9869], ["C", "2i", 0.3029, 0.8665, 0.7034], ["C", "2i", 0.3226, 0.4427, 0.8415], ["C", "2i", 0.3819, 0.1684, 0.343], ["C", "2i", 0.4308, 0.0973, 0.197], ["C", "2i", 0.4796, 0.8133, 0.606], ["N", "2i", 0.0446, 0.9012, 0.2036], ["N", "2i", 0.0704, 0.291, 0.1361], ["N", "2i", 0.1103, 0.2285, 0.9957], ["N", "2i", 0.1317, 0.7841, 0.4328], ["N", "2i", 0.2396, 0.5039, 0.5053], ["N", "2i", 0.2654, 0.9283, 0.8444], ["N", "2i", 0.3977, 0.9476, 0.8949], ["H", "2i", 0.1089, 0.4736, 0.251], ["H", "2i", 0.1865, 0.8578, 0.6718], ["H", "2i", 0.2471, 0.2464, 0.7436], ["H", "2i", 0.2412, 0.2078, 0.4115], ["H", "2i", 0.346, 0.6191, 0.9906], ["H", "2i", 0.3316, 0.0745, 0.1481], ["H", "2i", 0.4215, 0.4954, 0.7222], ["H", "2i", 0.4964, 0.2429, 0.5042]], "relaxed_in": "r²SCAN+rVV10", "before_relaxation": {"source": "a measured one from the Crystallography Open Database", "space_group": "P-1", "cell": {"a": 8.18, "b": 8.413, "c": 8.964, "alpha": 81.36, "beta": 66.03, "gamma": 84.88}, "sites": [["Ni", "1a", 0, 0, 0], ["C", "2i", 0.0896, 0.8404, 0.3065], ["C", "2i", 0.1491, 0.4151, 0.1353], ["C", "2i", 0.1948, 0.6418, 0.4515], ["C", "2i", 0.2185, 0.303, 0.8549], ["C", "2i", 0.2687, 0.4998, 0.9919], ["C", "2i", 0.3019, 0.8658, 0.7037], ["C", "2i", 0.3045, 0.4406, 0.847], ["C", "2i", 0.3909, 0.165, 0.3412], ["C", "2i", 0.4407, 0.0949, 0.1964], ["C", "2i", 0.4777, 0.8144, 0.6079], ["N", "2i", 0.047, 0.9009, 0.2037], ["N", "2i", 0.0726, 0.2802, 0.1384], ["N", "2i", 0.1088, 0.2246, 0.9952], ["N", "2i", 0.131, 0.7874, 0.432], ["N", "2i", 0.2467, 0.516, 0.4879], ["N", "2i", 0.2622, 0.9283, 0.843], ["N", "2i", 0.3917, 0.9485, 0.8946], ["H", "2i", 0.1204, 0.4557, 0.2366], ["H", "2i", 0.2092, 0.8556, 0.668], ["H", "2i", 0.2391, 0.2628, 0.755], ["H", "2i", 0.2702, 0.197, 0.4016], ["H", "2i", 0.3228, 0.5941, 0.9945], ["H", "2i", 0.3497, 0.0773, 0.161], ["H", "2i", 0.3853, 0.492, 0.7449], ["H", "2i", 0.4965, 0.2331, 0.4893]]}}, "measured": ["Measured at 170 K: a = 8.180 Å, b = 8.413 Å, c = 8.964 Å, α = 81.36°, β = 66.03° and γ = 84.88° (Acta Crystallographica E, 2012; COD 2234546). The relaxed volume is 6.3% smaller. In the measured cell, the relaxed fractional coordinates put every atom but H within 0.17 Å of its measured place, and every H within 0.29 Å. A measured place of H is often rough, above all where it was found with X-rays, which hardly see H and put it too near the atom that it is bonded to."], "notes_on_the_results": {"notes": ["DFT reaches this structure both by itself and after a learned potential has taken the relaxation's first steps. No distortion of lower symmetry was looked for, except any that an order of spins or orbitals brings, so the crystal may be unstable against one.", "Its volume ends 6% smaller than in the measured structure from which it began. The calculation leaves out thermal and zero-point expansion.", "The strongest bonds, judged by their lengths, form separate NiC₂₀N₁₄H₁₆ groups, and the shortest contact between those is H–H at 2.25 Å. Between atoms other than H it is N–N at 3.17 Å.", "The formation energy is relative to ferromagnetic fcc Ni, graphite, N₂ molecules and H₂ molecules.", "The magnetic order is undecided, since the lowest states are too close to rank with confidence. The spins lie 8.0 Å or more apart and hardly couple, so they would be paramagnetic at all but the lowest temperatures.", "The band gap is direct, at the zone-boundary point k = (0.5, 0, 0). Both edges of the gap belong to the majority spin. The valence bands are as high at the zone-boundary point k = (0.5, 0, 0.5), to within 0.01 eV. Here k is in the reciprocal axes of the conventional cell."]}, "run_times": {"relaxation_and_ground_state": ["The learned potential PET-OMat, first guess at the structure, which DFT may not use (51 atoms): 52 s on 4 vCPUs (AMD EPYC).", "r²SCAN+rVV10 single point, 19 runs: from 7 s (51 atoms, 18 k-points, light settings) to 38 s (51 atoms, 80 k-points, spin-polarised) on 16 vCPUs, summing to 4.4 min.", "r²SCAN+rVV10 relaxation, 6 runs (spin-polarised): from 13 s (51 atoms, 3×3×3 k-mesh, 2 steps) to 75 s (51 atoms, 18 k-points, 20 steps) on 16 vCPUs (AMD EPYC), summing to 4.1 min.", "r²SCAN+rVV10 single point with band energies, 3 runs (51 atoms, 80 k-points, spin-polarised): from 36 s (bands at 15 k-points) to 66 s (bands at 109 k-points) on 16 vCPUs (AMD EPYC), summing to 2.6 min.", "Together these used 3.0 vCPU-hours."]}}